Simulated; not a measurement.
{"formula": "Li2CePN", "space_group": "I4/mcm", "property": "effective masses", "method": {"name": "r²SCAN without spin–orbit coupling or phonons, as the bare bands' conductivity masses, averaged over each edge's carriers at 300 K", "program": "The DFT code and BoltzTraP2 26.3.1", "known_error": "We have no test on f bands, whose masses depend strongly on the functional."}, "notes": ["A carrier's mass is the harmonic mean over directions.", "The distance to the next band is the least at one k-point, among the states within 0.1 eV of the edge.", "Coordinates of k are in the reciprocal axes of the conventional cell."], "caution": "Some of these results are doubtful; see the notes after them.", "structure": {"cell": {"a": 5.923, "c": 8.881}, "sites": [["Li", "8h", 0.1667, 0.6667, 0], ["Ce", "4a", 0, 0, 0.25], ["P", "4b", 0, 0.5, 0.25], ["N", "4c", 0, 0, 0]], "relaxed_in": "r²SCAN", "starting_structure": "a calculated one from the Alexandria database"}, "values": {"electron_mass_mₑ": 0.71, "electron_masses_by_direction_mₑ": {"in the ab plane": 0.48, "along c": 11}, "electron_density_of_states_mass_mₑ": 1.4, "effective_density_of_conduction_states_at_300_K_per_cm3": 4.1e+19, "conduction_bottom_at": "Γ", "distance_to_the_next_conduction_band_eV": 0.54, "hole_mass_mₑ": 1.4, "hole_masses_by_direction_mₑ": {"in the ab plane": 37, "along c": 0.46}, "hole_density_of_states_mass_mₑ": 10, "effective_density_of_valence_states_at_300_K_per_cm3": 8.2e+20, "valence_top_at": "Γ", "distance_to_the_next_valence_band_eV": 0.01}, "ground_state": {"method": "r²SCAN", "program": "dft", "energy_above_hull_meV_per_atom": 51, "magnetic_order": "none"}, "notes_on_the_results": {"notes": ["HSE06 puts the valence top at zone-boundary point k = (0.5, 0.5, 0), so the holes' masses may differ from these.", "The conduction band may be cerium's 4f, which r²SCAN misplaces.", "The remaining notes are on the crystal's structure and ground state.", "At its size, the gap in r²SCAN is typically 20 to 40% too narrow, by our tests, and can be under half the real one."]}, "run_times": {"this_property": ["r²SCAN single point with band energies, 2 runs (10 atoms, 144 k-points): 3 s (bands at 1 k-point) and 9 s (bands at 40 k-points) on 4 vCPUs.", "r²SCAN single point with band energies, 5 runs (10 atoms, 144 k-points): from 5 s (bands at 249 k-points) to 18 s (bands at 320 k-points) on 16 vCPUs (Intel Xeon), summing to 45 s.", "BoltzTraP2, band interpolation and Boltzmann transport (10 atoms, 6 bands, 741 irreducible k-points): 24 s on 4 vCPUs (AMD EPYC).", "Together these used 14 vCPU-minutes."]}}